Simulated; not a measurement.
{"formula": "K3ClF2", "space_group": "Immm", "property": "effective masses", "method": {"name": "r²SCAN+rVV10 without spin–orbit coupling or phonons, as the bare bands' conductivity masses, averaged over each edge's carriers at 300 K", "program": "The DFT code and BoltzTraP2 26.3.1", "known_error": "In our tests against HSE06 with spin–orbit coupling, r²SCAN's mean masses were 8% off for the electrons of 12 semiconductors and 13% off for the holes of nine, which were mostly too light."}, "notes": ["A carrier's mass is the harmonic mean over directions.", "The distance to the next band is the least at one k-point, among the states within 0.1 eV of the edge.", "Values are capped at 50 mₑ. A heavier mass is only rough, and the interpolation's noise can make it far too light.", "The remaining notes are on the crystal's structure and ground state.", "The gap of a halide in r²SCAN+rVV10 is typically 25 to 35% too narrow, by our tests."], "values": {"electron_mass_mₑ": 0.53, "electron_masses_by_direction_mₑ": {"along b": 0.49, "along a": 0.53, "along c": 0.6}, "electron_density_of_states_mass_mₑ": 0.53, "effective_density_of_conduction_states_at_300_K_per_cm3": 9.7e+18, "conduction_bottom_at": "Γ", "distance_to_the_next_conduction_band_eV": 1.97, "hole_mass_mₑ": 2.4, "hole_masses_by_direction_mₑ": {"along a": 0.87, "along b": 12, "along c": "over 50"}, "hole_density_of_states_mass_mₑ": 5.1, "effective_density_of_valence_states_at_300_K_per_cm3": 2.9e+20, "valence_top_at": "Γ", "distance_to_the_next_valence_band_eV": 0.22}, "structure": {"cell": {"a": 4.024, "b": 5.169, "c": 13.375}, "sites": [["K", "2a", 0, 0, 0], ["K", "4j", 0.5, 0, 0.3077], ["Cl", "2c", 0.5, 0.5, 0], ["F", "4i", 0, 0, 0.1886]], "relaxed_in": "r²SCAN+rVV10", "starting_structure": "a calculated one from the Alexandria database"}, "ground_state": {"method": "r²SCAN+rVV10", "program": "dft", "energy_above_hull_meV_per_atom": 38, "magnetic_order": "none"}, "notes_on_the_results": {"notes": ["Holes, whose edge lies at Γ: 0.87 mₑ along a, 12.1 along b and 82 along c, with a harmonic mean of 2.41. Their density-of-states mass, with all bands and valleys, is 5.07 mₑ. At the edge's own wavevector, the next band lies 0.31 eV lower. Among the states within 0.1 eV of the edge, that vertical distance falls to about 0.22 eV."]}, "run_times": {"this_property": ["r²SCAN+rVV10 single point with band energies, 3 runs (6 atoms, 72 k-points): from 7 s (bands at 180 k-points) to 13 s (bands at 140 k-points) on 4 vCPUs (Intel Xeon), summing to 33 s.", "r²SCAN+rVV10 single point with band energies, 2 runs (6 atoms, 72 k-points, bands at 320 k-points): 9 to 13 s each on 16 vCPUs (Intel Xeon).", "BoltzTraP2, band interpolation and Boltzmann transport (6 atoms, 4 bands, 369 irreducible k-points): 7 s on 4 vCPUs (AMD EPYC).", "Together these used 8.5 vCPU-minutes."]}}